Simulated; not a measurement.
{"formula": "Ti2NbFe", "space_group": "P4/mmm", "property": "orbital make-up of the electronic states", "method": {"name": "r²SCAN, with Löwdin's projections of the states", "program": "our DFT code", "known_error": "In our tests on 61 crystals, our DFT code and VASP agreed within 0.05 eV on a centre and 1 point on a share nine times in ten, but another choice of orbitals often changes a share by 10 to 60% of itself, and typically moves a centre by 0.1 eV, or by 0.3 for an early metal's d and 0.7 for a metal's p."}, "notes": ["Our DFT code projects the states on free atoms' orbitals, made orthogonal by Löwdin's method, and our own script averages over energy, so counts and shares are approximate.", "A shell's centre is the mean energy of the middle 80% of its filled states, over all its element's atoms, and its marks are the means around their 10% and 90% points. Its count includes its share of the bonds, so a formally empty shell has one too.", "Energies are from the Fermi level, and states are counted down to −12 eV, or −17 for Ti 3d and Nb 4d. A shell may have gaps between its marks, so its centre is a mean and needn't be a level. Weight in a distant band can pull a mark far out, and the centre too.", "Densities of states are of both spins, and are converged to about 5%, except beside narrow peaks and in dips. Those at the Fermi level are averaged over about 0.1 eV, so beside a steep edge they take in its tail.", "The rest of the states lies in shells that aren't named, such as most elements' outer s, or in no orbital, as between the atoms. Most metals' empty p shells aren't projected on, so their neighbours' counts and shares take in part of that weight.", "The remaining notes are on the crystal's structure and ground state.", "r²SCAN puts the magnetic metals Cr, Fe and Co too low in energy beside many of their compounds, so one that has been made can seem unstable, most of all where that element is among its competing phases.", "r²SCAN can give a metal moments that are too large, or that the real one lacks, and can choose the wrong order."], "structure": {"cell": {"a": 2.996, "c": 6.853}, "sites": [["Ti", "2g", 0, 0, 0.2894], ["Nb", "1c", 0.5, 0.5, 0], ["Fe", "1d", 0.5, 0.5, 0.5]], "relaxed_in": "r²SCAN", "starting_structure": "a calculated one from the Alexandria database"}, "values": {"filled_shells": {"Ti 3d": {"electrons_per_atom": 2.9, "centre_eV": -1.83, "lower_mark_eV": -3.4, "upper_mark_eV": -0.4}, "Nb 4d": {"electrons_per_atom": 4.5, "centre_eV": -1.74, "lower_mark_eV": -3.3, "upper_mark_eV": -0.5}, "Fe 3d": {"electrons_per_atom": 6.9, "centre_eV": -1.94, "lower_mark_eV": -3.2, "upper_mark_eV": -0.8}}, "states_at_the_fermi_level_per_eV_per_atom": 0.71, "mean_states_per_eV_per_atom_in_ranges_from_the_fermi_level": {"−1.5 to 0 eV": 1.27, "−0.3 to 0 eV": 0.74, "0 to 0.3 eV": 0.88, "0 to 1.5 eV": 1.07}, "shares_at_the_fermi_level_percent": {"Ti 3d": 48, "Nb 4d": 22, "Fe 3d": 15, "the rest": 15}, "states_at_the_fermi_level_per_eV_per_atom_of_its_element": {"Ti 3d": 0.68, "Nb 4d": 0.64, "Fe 3d": 0.43}}, "ground_state": {"method": "r²SCAN", "program": "our DFT code", "energy_above_hull_meV_per_atom": 48, "magnetic_order": "ferrimagnetic"}, "notes_on_the_results": {"notes": ["Within 1.5 eV of the Fermi level the density of states, per eV and atom and averaged over about 0.1 eV, is highest (1.93) at −1.45 eV. Within 1.5 eV of the Fermi level it is lowest (0.71) at −0.05 eV."]}, "run_times": {"this_property": ["Our DFT code, r²SCAN single point with density of states (4 atoms, 720 k-points, 4,840-point k-mesh for the density of states, spin-polarised): 55 s on 4 vCPUs (AMD EPYC)."]}}